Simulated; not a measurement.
{"material": "amorphous Zr₀.₇Si₀.₃O₂ on GaN", "family": "amorphous insulators on GaN and silicon carbide", "design": {"channel": "GaN", "host": "Zr", "guest": "Si", "share": 0.3, "nitrogen": 0}, "what": "one periodic stack of amorphous Zr₀.₇Si₀.₃O₂ and GaN(0001), with two interfaces", "formula": "Ga120Zr26H18N120O83Si11", "method": "Quenched from the melt with the learned potential PET-MAD, and partly relaxed in r²SCAN with the channel's inner planes held. The barriers use this stack's line-up, HSE06 edges for the channel, and dielectric-dependent PBE0 edges for the vibrating glass. The channel is two mirrored halves, whose backs are capped with hydrogen and face each other across a gap.", "check_against_measurements": {"summary": "Barriers for holes were compared with 18 photoemission values from three groups, mostly of simple oxides on GaN. A change of insulator within one group's values was 0.63 eV off, against 1.03 eV for predicting no change, but among the metal oxides alone it was hardly better than predicting no change. Barriers for electrons failed the same check (1.6 eV off, no better than no change), and oxynitrides, the interface's own dipole and the other properties are unchecked.", "properties": {"barrier for holes": {"bar": "missed, with an error in a change of 0.63 eV, where 0.5 was allowed and predicting no change gives 1.03", "least_change_taken_as_resolved": "0.65 eV"}}, "failed": {"barrier for electrons": "an error in a change of 1.63 eV, against a bar of 0.50 and 1.60 for predicting no change"}}, "known_limit": "Against 12 measured cases on GaN and SiC, ten of this method's conduction edges were within about 0.8 eV, as often high as low. MgO's was about 3 eV too low, and that of an oxide of Al and Ti 1.5 eV too high. So a change in the barrier for electrons between insulators was no better than predicting none.", "caveats": ["By our own rule, a cell is partly crystallised if its cations' strongest Bragg peak is over half a perfect crystal's. Glassy ones have 0.15 to 0.4 of it, and some lie between.", "The hybrid's gaps of these glasses can miss those of real films by about 2 eV either way. Silica's is 9.9 eV against a measured 8.9 (Afanas'ev and Stesmans, 2000), and MgO's barriers on GaN are 2.3 eV for holes and 0.1 for electrons, against a measured 1.2 and 2.8 (Supardan and colleagues, 2019)."], "against_photoemission": "This very pair wasn't compared. In the check's ZrO₂ on GaN, the insulator's conduction edge over the channel's valence edge is 0.32 eV below one group's measured value, and the barrier for holes is 0.75 eV above one group's measured value. This design may miss by another amount.", "quench_ps": 13.8, "partly_crystallised": false, "strongest_bragg_peak_of_the_cations": 0.402, "barriers_ev": {"electrons": 1.62, "holes": 1.45}, "r2scan_gap_at_one_k_point_ev": 2.266, "largest_force_left_ev_angstrom": 0.097, "structure_from_learned_potential": {"lattice_angstrom": [[9.567, 5.524, 0.0], [-9.567, 5.524, 0.0], [0.0, 0.0, 45.764]], "sites_fractional": [["Ga", 0.0012, 0.4988, 0.6132], ["Ga", 0.1571, 0.8321, 0.614], ["Ga", 0.9932, 0.9979, 0.6134], ["Ga", 0.1608, 0.3327, 0.6097], ["Ga", 0.3323, 0.6753, 0.614], ["Ga", 0.3266, 0.1658, 0.6147], ["Ga", 0.4901, 0.497, 0.6164], ["Ga", 0.6617, 0.8334, 0.6154], ["Ga", 0.502, 0.0043, 0.6123], ["Ga", 0.6629, 0.3317, 0.6136], ["Ga", 0.8254, 0.6612, 0.6123], ["Ga", 0.8305, 0.1659, 0.6118], ["N", 0.1633, 0.6688, 0.5992], ["N", 0.3291, 0.9995, 0.6012], ["N", 0.1608, 0.1636, 0.5984], ["N", 0.3295, 0.505, 0.5998], ["N", 0.4988, 0.8364, 0.5987], ["N", 0.4964, 0.3333, 0.6005], ["N", 0.657, 0.6633, 0.6006], ["N", 0.8269, 0.998, 0.5993], ["N", 0.666, 0.1699, 0.598], ["N", 0.832, 0.4961, 0.5997], ["N", 0.9925, 0.8303, 0.5986], ["N", 0.9952, 0.3321, 0.5979], ["Ga", 0.1666, 0.6672, 0.5567], ["Ga", 0.3326, 0.9999, 0.5573], ["Ga", 0.1658, 0.1653, 0.5562], ["Ga", 0.3341, 0.5018, 0.5568], ["Ga", 0.5003, 0.8337, 0.5566], ["Ga", 0.4996, 0.3337, 0.5573], ["Ga", 0.6646, 0.6663, 0.5574], ["Ga", 0.8322, 0.9991, 0.5567], ["Ga", 0.6667, 0.1674, 0.556], ["Ga", 0.8333, 0.4991, 0.5567], ["Ga", 0.9992, 0.833, 0.5564], ["Ga", 0.999, 0.3333, 0.5557], ["N", 0.0, 0.5, 0.5424], ["N", 0.1667, 0.8333, 0.5424], ["N", 0.0, 0.0, 0.5424], ["N", 0.1667, 0.3333, 0.5424], ["N", 0.3333, 0.6667, 0.5424], ["N", 0.3333, 0.1667, 0.5424], ["N", 0.5, 0.5, 0.5424], ["N", 0.6667, 0.8333, 0.5424], ["N", 0.5, 0.0, 0.5424], ["N", 0.6667, 0.3333, 0.5424], ["N", 0.8333, 0.6667, 0.5424], ["N", 0.8333, 0.1667, 0.5424], ["Ga", 0.0, 0.5, 0.4996], ["Ga", 0.1667, 0.8333, 0.4996], ["Ga", 0.0, 0.0, 0.4996], ["Ga", 0.1667, 0.3333, 0.4996], ["Ga", 0.3333, 0.6667, 0.4996], ["Ga", 0.3333, 0.1667, 0.4996], ["Ga", 0.5, 0.5, 0.4996], ["Ga", 0.6667, 0.8333, 0.4996], ["Ga", 0.5, 0.0, 0.4996], ["Ga", 0.6667, 0.3333, 0.4996], ["Ga", 0.8333, 0.6667, 0.4996], ["Ga", 0.8333, 0.1667, 0.4996], ["N", 0.1667, 0.6667, 0.4856], ["N", 0.3333, 1.0, 0.4856], ["N", 0.1667, 0.1667, 0.4856], ["N", 0.3333, 0.5, 0.4856], ["N", 0.5, 0.8333, 0.4856], ["N", 0.5, 0.3333, 0.4856], ["N", 0.6667, 0.6667, 0.4856], ["N", 0.8333, 1.0, 0.4856], ["N", 0.6667, 0.1667, 0.4856], ["N", 0.8333, 0.5, 0.4856], ["N", 0.0, 0.8333, 0.4856], ["N", 1.0, 0.3333, 0.4856], ["Ga", 0.1667, 0.6667, 0.4428], ["Ga", 0.3333, 1.0, 0.4428], ["Ga", 0.1667, 0.1667, 0.4428], ["Ga", 0.3333, 0.5, 0.4428], ["Ga", 0.5, 0.8333, 0.4428], ["Ga", 0.5, 0.3333, 0.4428], ["Ga", 0.6667, 0.6667, 0.4428], ["Ga", 0.8333, 1.0, 0.4428], ["Ga", 0.6667, 0.1667, 0.4428], ["Ga", 0.8333, 0.5, 0.4428], ["Ga", 0.0, 0.8333, 0.4428], ["Ga", 1.0, 0.3333, 0.4428], ["N", 0.0, 0.5, 0.4289], ["N", 0.1667, 0.8333, 0.4289], ["N", 0.0, 0.0, 0.4289], ["N", 0.1667, 0.3333, 0.4289], ["N", 0.3333, 0.6667, 0.4289], ["N", 0.3333, 0.1667, 0.4289], ["N", 0.5, 0.5, 0.4289], ["N", 0.6667, 0.8333, 0.4289], ["N", 0.5, 0.0, 0.4289], ["N", 0.6667, 0.3333, 0.4289], ["N", 0.8333, 0.6667, 0.4289], ["N", 0.8333, 0.1667, 0.4289], ["Ga", 0.0, 0.5, 0.3861], ["Ga", 0.1667, 0.8333, 0.3861], ["Ga", 0.0, 0.0, 0.3861], ["Ga", 0.1667, 0.3333, 0.3861], ["Ga", 0.3333, 0.6667, 0.3861], ["Ga", 0.3333, 0.1667, 0.3861], ["Ga", 0.5, 0.5, 0.3861], ["Ga", 0.6667, 0.8333, 0.3861], ["Ga", 0.5, 0.0, 0.3861], ["Ga", 0.6667, 0.3333, 0.3861], ["Ga", 0.8333, 0.6667, 0.3861], ["Ga", 0.8333, 0.1667, 0.3861], ["N", 0.1667, 0.6667, 0.3721], ["N", 0.3333, 1.0, 0.3721], ["N", 0.1667, 0.1667, 0.3721], ["N", 0.3333, 0.5, 0.3721], ["N", 0.5, 0.8333, 0.3721], ["N", 0.5, 0.3333, 0.3721], ["N", 0.6667, 0.6667, 0.3721], ["N", 0.8333, 1.0, 0.3721], ["N", 0.6667, 0.1667, 0.3721], ["N", 0.8333, 0.5, 0.3721], ["N", 0.0, 0.8333, 0.3721], ["N", 1.0, 0.3333, 0.3721], ["H", 0.3333, 1.0, 0.3498], ["H", 0.1667, 0.1667, 0.3498], ["H", 0.3333, 0.5, 0.3498], ["H", 0.5, 0.8333, 0.3498], ["H", 0.6667, 0.6667, 0.3498], ["H", 0.6667, 0.1667, 0.3498], ["H", 0.8333, 0.5, 0.3498], ["H", 0.0, 0.8333, 0.3498], ["H", 1.0, 0.3333, 0.3498], ["Ga", 0.0102, 0.5028, 0.9989], ["Ga", 0.1698, 0.8317, 0.0022], ["Ga", 0.0005, 0.9963, 0.9995], ["Ga", 0.1673, 0.3291, 0.997], ["Ga", 0.3395, 0.6664, 0.0013], ["Ga", 0.3328, 0.1675, 0.0027], ["Ga", 0.5028, 0.4978, 0.0005], ["Ga", 0.674, 0.8359, 0.9997], ["Ga", 0.5024, 0.0008, 0.0004], ["Ga", 0.6699, 0.3336, 0.0002], ["Ga", 0.8392, 0.662, 0.9994], ["Ga", 0.834, 0.1695, 0.0006], ["N", 0.172, 0.6645, 0.0153], ["N", 0.335, 0.0007, 0.0148], ["N", 0.1643, 0.1649, 0.0139], ["N", 0.3327, 0.4953, 0.0131], ["N", 0.5059, 0.8345, 0.0136], ["N", 0.5025, 0.3333, 0.0148], ["N", 0.6725, 0.6669, 0.0133], ["N", 0.837, 0.0026, 0.0134], ["N", 0.6675, 0.1671, 0.0148], ["N", 0.8404, 0.4962, 0.0138], ["N", 0.001, 0.8312, 0.0139], ["N", 0.0062, 0.3353, 0.0131], ["Ga", 0.1668, 0.6655, 0.0573], ["Ga", 0.3338, 0.0001, 0.0572], ["Ga", 0.1657, 0.1669, 0.0566], ["Ga", 0.3324, 0.4984, 0.0563], ["Ga", 0.501, 0.8338, 0.0566], ["Ga", 0.5009, 0.3337, 0.0571], ["Ga", 0.6678, 0.6669, 0.0563], ["Ga", 0.834, 0.0006, 0.0565], ["Ga", 0.6669, 0.1671, 0.0569], ["Ga", 0.8346, 0.4993, 0.0565], ["Ga", 0.9997, 0.833, 0.0566], ["Ga", 0.0016, 0.3343, 0.0561], ["N", 0.0, 0.5, 0.0707], ["N", 0.1667, 0.8333, 0.0707], ["N", 0.0, 0.0, 0.0707], ["N", 0.1667, 0.3333, 0.0707], ["N", 0.3333, 0.6667, 0.0707], ["N", 0.3333, 0.1667, 0.0707], ["N", 0.5, 0.5, 0.0707], ["N", 0.6667, 0.8333, 0.0707], ["N", 0.5, 0.0, 0.0707], ["N", 0.6667, 0.3333, 0.0707], ["N", 0.8333, 0.6667, 0.0707], ["N", 0.8333, 0.1667, 0.0707], ["Ga", 0.0, 0.5, 0.1135], ["Ga", 0.1667, 0.8333, 0.1135], ["Ga", 0.0, 0.0, 0.1135], ["Ga", 0.1667, 0.3333, 0.1135], ["Ga", 0.3333, 0.6667, 0.1135], ["Ga", 0.3333, 0.1667, 0.1135], ["Ga", 0.5, 0.5, 0.1135], ["Ga", 0.6667, 0.8333, 0.1135], ["Ga", 0.5, 0.0, 0.1135], ["Ga", 0.6667, 0.3333, 0.1135], ["Ga", 0.8333, 0.6667, 0.1135], ["Ga", 0.8333, 0.1667, 0.1135], ["N", 0.1667, 0.6667, 0.1275], ["N", 0.3333, 1.0, 0.1275], ["N", 0.1667, 0.1667, 0.1275], ["N", 0.3333, 0.5, 0.1275], ["N", 0.5, 0.8333, 0.1275], ["N", 0.5, 0.3333, 0.1275], ["N", 0.6667, 0.6667, 0.1275], ["N", 0.8333, 1.0, 0.1275], ["N", 0.6667, 0.1667, 0.1275], ["N", 0.8333, 0.5, 0.1275], ["N", 0.0, 0.8333, 0.1275], ["N", 1.0, 0.3333, 0.1275], ["Ga", 0.1667, 0.6667, 0.1703], ["Ga", 0.3333, 1.0, 0.1703], ["Ga", 0.1667, 0.1667, 0.1703], ["Ga", 0.3333, 0.5, 0.1703], ["Ga", 0.5, 0.8333, 0.1703], ["Ga", 0.5, 0.3333, 0.1703], ["Ga", 0.6667, 0.6667, 0.1703], ["Ga", 0.8333, 1.0, 0.1703], ["Ga", 0.6667, 0.1667, 0.1703], ["Ga", 0.8333, 0.5, 0.1703], ["Ga", 0.0, 0.8333, 0.1703], ["Ga", 1.0, 0.3333, 0.1703], ["N", 0.0, 0.5, 0.1842], ["N", 0.1667, 0.8333, 0.1842], ["N", 0.0, 0.0, 0.1842], ["N", 0.1667, 0.3333, 0.1842], ["N", 0.3333, 0.6667, 0.1842], ["N", 0.3333, 0.1667, 0.1842], ["N", 0.5, 0.5, 0.1842], ["N", 0.6667, 0.8333, 0.1842], ["N", 0.5, 0.0, 0.1842], ["N", 0.6667, 0.3333, 0.1842], ["N", 0.8333, 0.6667, 0.1842], ["N", 0.8333, 0.1667, 0.1842], ["Ga", 0.0, 0.5, 0.227], ["Ga", 0.1667, 0.8333, 0.227], ["Ga", 0.0, 0.0, 0.227], ["Ga", 0.1667, 0.3333, 0.227], ["Ga", 0.3333, 0.6667, 0.227], ["Ga", 0.3333, 0.1667, 0.227], ["Ga", 0.5, 0.5, 0.227], ["Ga", 0.6667, 0.8333, 0.227], ["Ga", 0.5, 0.0, 0.227], ["Ga", 0.6667, 0.3333, 0.227], ["Ga", 0.8333, 0.6667, 0.227], ["Ga", 0.8333, 0.1667, 0.227], ["N", 0.1667, 0.6667, 0.241], ["N", 0.3333, 1.0, 0.241], ["N", 0.1667, 0.1667, 0.241], ["N", 0.3333, 0.5, 0.241], ["N", 0.5, 0.8333, 0.241], ["N", 0.5, 0.3333, 0.241], ["N", 0.6667, 0.6667, 0.241], ["N", 0.8333, 1.0, 0.241], ["N", 0.6667, 0.1667, 0.241], ["N", 0.8333, 0.5, 0.241], ["N", 0.0, 0.8333, 0.241], ["N", 1.0, 0.3333, 0.241], ["H", 0.3333, 1.0, 0.2633], ["H", 0.1667, 0.1667, 0.2633], ["H", 0.3333, 0.5, 0.2633], ["H", 0.5, 0.8333, 0.2633], ["H", 0.6667, 0.6667, 0.2633], ["H", 0.6667, 0.1667, 0.2633], ["H", 0.8333, 0.5, 0.2633], ["H", 0.0, 0.8333, 0.2633], ["H", 1.0, 0.3333, 0.2633], ["Zr", 0.8558, 0.2601, 0.8092], ["Zr", 0.3193, 0.7215, 0.8137], ["O", 0.9349, 0.6358, 0.8901], ["O", 0.3198, 0.7928, 0.7072], ["O", 0.4382, 0.3147, 0.76], ["O", 0.3231, 0.1798, 0.9617], ["O", 0.2891, 0.025, 0.9177], ["O", 0.7863, 0.0923, 0.763], ["O", 0.2413, 0.7469, 0.9146], ["O", 0.7215, 0.4549, 0.8573], ["O", 0.4965, 0.5106, 0.9607], ["Zr", 0.5306, 0.6639, 0.9362], ["O", 0.1731, 0.1146, 0.8279], ["Zr", 0.8494, 0.7713, 0.81], ["O", 0.8323, 0.336, 0.6925], ["O", 0.6422, 0.3408, 0.9601], ["Zr", 0.7495, 0.5075, 0.9289], ["O", 0.834, 0.1899, 0.6526], ["O", 0.7387, 0.6783, 0.7029], ["O", 0.1803, 0.8655, 0.8729], ["O", 0.3405, 0.4952, 0.745], ["O", 0.9638, 0.1265, 0.9162], ["Si", 0.6729, 0.7426, 0.7259], ["O", 0.9607, 0.454, 0.8268], ["O", 0.8393, 0.2087, 0.9617], ["Zr", 0.1947, 0.947, 0.8223], ["O", 0.539, 0.3231, 0.9082], ["Si", 0.296, 0.9005, 0.8992], ["O", 0.0366, 0.8899, 0.7894], ["O", 0.9889, 0.8962, 0.9027], ["O", 0.1351, 0.7308, 0.8153], ["Zr", 0.0077, 0.5831, 0.7847], ["Zr", 0.5486, 0.7358, 0.8622], ["O", 0.1146, 0.8086, 0.6542], ["O", 0.9603, 0.6284, 0.6957], ["Zr", 0.1301, 0.9157, 0.7496], ["O", 0.6481, 0.114, 0.808], ["O", 0.0674, 0.4184, 0.8906], ["Si", 0.2069, 0.6879, 0.9481], ["Zr", 0.6266, 0.9364, 0.7899], ["O", 0.4336, 0.4539, 0.6555], ["O", 0.347, 0.6803, 0.9594], ["O", 0.6307, 0.6605, 0.7571], ["O", 0.4373, 0.1785, 0.86], ["O", 0.7625, 0.8805, 0.7986], ["O", 0.2776, 0.2666, 0.8959], ["Si", 0.0086, 0.7964, 0.8792], ["O", 0.1255, 0.7296, 0.7521], ["O", 0.8347, 0.3815, 0.9141], ["O", 0.1524, 0.3168, 0.6505], ["O", 0.6841, 0.6706, 0.8457], ["Zr", 0.2436, 0.2721, 0.7419], ["O", 0.2984, 0.179, 0.654], ["Si", 0.2909, 0.3131, 0.6652], ["O", 0.6432, 0.0899, 0.6997], ["Zr", 0.7424, 0.2512, 0.7345], ["Zr", 0.2512, 0.4554, 0.876], ["O", 0.5532, 0.0407, 0.6517], ["O", 0.1993, 0.5773, 0.7819], ["O", 0.7973, 0.9085, 0.7301], ["Zr", 0.5109, 0.8647, 0.6804], ["O", 0.7061, 0.6662, 0.9193], ["O", 0.6685, 0.8593, 0.8959], ["O", 0.8029, 0.629, 0.6518], ["Zr", 0.0249, 0.3389, 0.6832], ["O", 0.1813, 0.8021, 0.9638], ["O", 0.1412, 0.5129, 0.7079], ["O", 0.983, 0.1867, 0.8116], ["O", 0.5705, 0.4506, 0.8103], ["O", 0.6862, 0.842, 0.9584], ["O", 0.9606, 0.9624, 0.6522], ["O", 0.0348, 0.8943, 0.7136], ["O", 0.3373, 0.7298, 0.6532], ["O", 0.4331, 0.8124, 0.7731], ["O", 0.373, 0.9347, 0.8272], ["O", 0.3261, 0.6467, 0.855], ["Zr", 0.9721, 0.313, 0.9322], ["O", 0.9759, 0.8269, 0.846], ["Zr", 0.8296, 0.9061, 0.923], ["O", 0.2314, 0.3037, 0.6985], ["O", 0.5508, 0.1434, 0.7536], ["Si", 0.4267, 0.2897, 0.8816], ["Si", 0.1483, 0.2372, 0.8156], ["O", 0.5707, 0.892, 0.8371], ["Zr", 0.547, 0.0748, 0.8502], ["O", 0.6303, 0.8307, 0.6549], ["Si", 0.8934, 0.0692, 0.7406], ["Zr", 0.8846, 0.4323, 0.8696], ["Zr", 0.7636, 0.4911, 0.6883], ["Si", 0.6946, 0.183, 0.6687], ["O", 0.1432, 0.2959, 0.9553], ["O", 0.5062, 0.0304, 0.9611], ["O", 0.4752, 0.4368, 0.8636], ["Zr", 0.1512, 0.1327, 0.9323], ["O", 0.4618, 0.6392, 0.8102], ["O", 0.4275, 0.6002, 0.8989], ["O", 0.5352, 0.7547, 0.7156], ["O", 0.666, 0.3114, 0.6554], ["O", 0.3072, 0.042, 0.7825], ["O", 0.9298, 0.1968, 0.7176], ["Si", 0.617, 0.4983, 0.843], ["Zr", 0.2989, 0.6563, 0.7413], ["O", 0.294, 0.106, 0.7321], ["O", 0.0477, 0.1005, 0.7513], ["Zr", 0.4764, 0.1638, 0.9405], ["O", 0.8787, 0.3696, 0.7707], ["O", 0.7635, 0.2293, 0.8556], ["Zr", 0.1538, 0.6754, 0.6793], ["O", 0.0009, 0.9851, 0.9587], ["O", 0.0448, 0.4959, 0.653], ["O", 0.8471, 0.6129, 0.7913], ["O", 0.6908, 0.396, 0.726], ["O", 0.074, 0.5254, 0.9564], ["Si", 0.415, 0.1562, 0.7584], ["O", 0.853, 0.6228, 0.961], ["Zr", 0.9393, 0.8105, 0.6766], ["O", 0.2028, 0.3586, 0.8401], ["O", 0.2393, 0.3168, 0.7869], ["O", 0.4564, 0.9666, 0.8885], ["Zr", 0.4729, 0.511, 0.7813]]}, "structure_after_r2scan": {"lattice_angstrom": [[9.567, 5.524, 0.0], [-9.567, 5.524, 0.0], [0.0, 0.0, 45.764]], "sites_fractional": [["Ga", 0.0027, 0.4991, 0.6132], ["Ga", 0.158, 0.832, 0.614], ["Ga", 0.994, 0.9976, 0.6132], ["Ga", 0.162, 0.3325, 0.6098], ["Ga", 0.3333, 0.6755, 0.6139], ["Ga", 0.3279, 0.1661, 0.6144], ["Ga", 0.4914, 0.497, 0.6159], ["Ga", 0.6627, 0.8331, 0.6153], ["Ga", 0.5031, 0.0042, 0.6125], ["Ga", 0.6641, 0.3317, 0.6136], ["Ga", 0.8262, 0.6607, 0.6124], ["Ga", 0.8316, 0.1662, 0.6118], ["N", 0.1644, 0.6691, 0.5992], ["N", 0.3302, 0.9995, 0.6012], ["N", 0.1618, 0.1636, 0.5984], ["N", 0.3303, 0.505, 0.5998], ["N", 0.4999, 0.8368, 0.5988], ["N", 0.498, 0.3334, 0.6004], ["N", 0.6583, 0.6633, 0.6006], ["N", 0.8278, 0.9982, 0.5993], ["N", 0.6669, 0.17, 0.5981], ["N", 0.833, 0.4959, 0.5997], ["N", 0.9932, 0.8299, 0.5986], ["N", 0.9966, 0.3323, 0.598], ["Ga", 0.1667, 0.6673, 0.5567], ["Ga", 0.3327, 0.9999, 0.5573], ["Ga", 0.1659, 0.1654, 0.5562], ["Ga", 0.3341, 0.5019, 0.5568], ["Ga", 0.5004, 0.8337, 0.5566], ["Ga", 0.4999, 0.3337, 0.5572], ["Ga", 0.6648, 0.6663, 0.5573], ["Ga", 0.8323, 0.9992, 0.5567], ["Ga", 0.6668, 0.1674, 0.556], ["Ga", 0.8335, 0.4992, 0.5568], ["Ga", 0.9993, 0.8329, 0.5564], ["Ga", 0.9992, 0.3334, 0.5557], ["N", 0.0, 0.5, 0.5424], ["N", 0.1667, 0.8333, 0.5424], ["N", 0.0, 0.0, 0.5424], ["N", 0.1667, 0.3333, 0.5424], ["N", 0.3333, 0.6667, 0.5424], ["N", 0.3333, 0.1667, 0.5424], ["N", 0.5, 0.5, 0.5424], ["N", 0.6667, 0.8333, 0.5424], ["N", 0.5, 0.0, 0.5424], ["N", 0.6667, 0.3333, 0.5424], ["N", 0.8333, 0.6667, 0.5424], ["N", 0.8333, 0.1667, 0.5424], ["Ga", 0.0, 0.5, 0.4996], ["Ga", 0.1667, 0.8333, 0.4996], ["Ga", 0.0, 0.0, 0.4996], ["Ga", 0.1667, 0.3333, 0.4996], ["Ga", 0.3333, 0.6667, 0.4996], ["Ga", 0.3333, 0.1667, 0.4996], ["Ga", 0.5, 0.5, 0.4996], ["Ga", 0.6667, 0.8333, 0.4996], ["Ga", 0.5, 0.0, 0.4996], ["Ga", 0.6667, 0.3333, 0.4996], ["Ga", 0.8333, 0.6667, 0.4996], ["Ga", 0.8333, 0.1667, 0.4996], ["N", 0.1667, 0.6667, 0.4856], ["N", 0.3333, 1.0, 0.4856], ["N", 0.1667, 0.1667, 0.4856], ["N", 0.3333, 0.5, 0.4856], ["N", 0.5, 0.8333, 0.4856], ["N", 0.5, 0.3333, 0.4856], ["N", 0.6667, 0.6667, 0.4856], ["N", 0.8333, 1.0, 0.4856], ["N", 0.6667, 0.1667, 0.4856], ["N", 0.8333, 0.5, 0.4856], ["N", 0.0, 0.8333, 0.4856], ["N", 1.0, 0.3333, 0.4856], ["Ga", 0.1667, 0.6667, 0.4428], ["Ga", 0.3333, 1.0, 0.4428], ["Ga", 0.1667, 0.1667, 0.4428], ["Ga", 0.3333, 0.5, 0.4428], ["Ga", 0.5, 0.8333, 0.4428], ["Ga", 0.5, 0.3333, 0.4428], ["Ga", 0.6667, 0.6667, 0.4428], ["Ga", 0.8333, 1.0, 0.4428], ["Ga", 0.6667, 0.1667, 0.4428], ["Ga", 0.8333, 0.5, 0.4428], ["Ga", 0.0, 0.8333, 0.4428], ["Ga", 1.0, 0.3333, 0.4428], ["N", 0.0, 0.5, 0.4289], ["N", 0.1667, 0.8333, 0.4289], ["N", 0.0, 0.0, 0.4289], ["N", 0.1667, 0.3333, 0.4289], ["N", 0.3333, 0.6667, 0.4289], ["N", 0.3333, 0.1667, 0.4289], ["N", 0.5, 0.5, 0.4289], ["N", 0.6667, 0.8333, 0.4289], ["N", 0.5, 0.0, 0.4289], ["N", 0.6667, 0.3333, 0.4289], ["N", 0.8333, 0.6667, 0.4289], ["N", 0.8333, 0.1667, 0.4289], ["Ga", 0.0, 0.5, 0.3861], ["Ga", 0.1667, 0.8333, 0.3861], ["Ga", 0.0, 0.0, 0.3861], ["Ga", 0.1667, 0.3333, 0.3861], ["Ga", 0.3333, 0.6667, 0.3861], ["Ga", 0.3333, 0.1667, 0.3861], ["Ga", 0.5, 0.5, 0.3861], ["Ga", 0.6667, 0.8333, 0.3861], ["Ga", 0.5, 0.0, 0.3861], ["Ga", 0.6667, 0.3333, 0.3861], ["Ga", 0.8333, 0.6667, 0.3861], ["Ga", 0.8333, 0.1667, 0.3861], ["N", 0.1667, 0.6667, 0.3721], ["N", 0.3333, 1.0, 0.3721], ["N", 0.1667, 0.1667, 0.3721], ["N", 0.3333, 0.5, 0.3721], ["N", 0.5, 0.8333, 0.3721], ["N", 0.5, 0.3333, 0.3721], ["N", 0.6667, 0.6667, 0.3721], ["N", 0.8333, 1.0, 0.3721], ["N", 0.6667, 0.1667, 0.3721], ["N", 0.8333, 0.5, 0.3721], ["N", 0.0, 0.8333, 0.3721], ["N", 1.0, 0.3333, 0.3721], ["H", 0.3333, 1.0, 0.3498], ["H", 0.1667, 0.1667, 0.3498], ["H", 0.3333, 0.5, 0.3498], ["H", 0.5, 0.8333, 0.3498], ["H", 0.6667, 0.6667, 0.3498], ["H", 0.6667, 0.1667, 0.3498], ["H", 0.8333, 0.5, 0.3498], ["H", 0.0, 0.8333, 0.3498], ["H", 1.0, 0.3333, 0.3498], ["Ga", 0.0105, 0.504, 0.9988], ["Ga", 0.1703, 0.8328, 0.0019], ["Ga", 0.001, 0.9971, 0.9989], ["Ga", 0.1674, 0.3301, 0.9968], ["Ga", 0.3396, 0.6673, 0.001], ["Ga", 0.3329, 0.1686, 0.0024], ["Ga", 0.5029, 0.4989, 0.0003], ["Ga", 0.6743, 0.8372, 0.9989], ["Ga", 0.5028, 0.0023, 0.0], ["Ga", 0.6706, 0.3351, 1.0], ["Ga", 0.8395, 0.6631, 0.9991], ["Ga", 0.8341, 0.1706, 0.0003], ["N", 0.1726, 0.6656, 0.0151], ["N", 0.3354, 0.0019, 0.0147], ["N", 0.1643, 0.1659, 0.0138], ["N", 0.333, 0.4964, 0.013], ["N", 0.5063, 0.8356, 0.0133], ["N", 0.5029, 0.3345, 0.0147], ["N", 0.6729, 0.6685, 0.013], ["N", 0.8373, 0.0032, 0.013], ["N", 0.6682, 0.1684, 0.0146], ["N", 0.8409, 0.4975, 0.0137], ["N", 0.0016, 0.8323, 0.0137], ["N", 0.0065, 0.3364, 0.013], ["Ga", 0.1668, 0.6657, 0.0572], ["Ga", 0.3339, 0.0003, 0.057], ["Ga", 0.1656, 0.1669, 0.0565], ["Ga", 0.3323, 0.4985, 0.0562], ["Ga", 0.5012, 0.834, 0.0564], ["Ga", 0.5008, 0.3338, 0.057], ["Ga", 0.6679, 0.6672, 0.0561], ["Ga", 0.8339, 0.0005, 0.0562], ["Ga", 0.6668, 0.1672, 0.0568], ["Ga", 0.8347, 0.4994, 0.0564], ["Ga", 0.9998, 0.8332, 0.0565], ["Ga", 0.0016, 0.3345, 0.056], ["N", 0.0, 0.5, 0.0707], ["N", 0.1667, 0.8333, 0.0707], ["N", 0.0, 0.0, 0.0707], ["N", 0.1667, 0.3333, 0.0707], ["N", 0.3333, 0.6667, 0.0707], ["N", 0.3333, 0.1667, 0.0707], ["N", 0.5, 0.5, 0.0707], ["N", 0.6667, 0.8333, 0.0707], ["N", 0.5, 0.0, 0.0707], ["N", 0.6667, 0.3333, 0.0707], ["N", 0.8333, 0.6667, 0.0707], ["N", 0.8333, 0.1667, 0.0707], ["Ga", 0.0, 0.5, 0.1135], ["Ga", 0.1667, 0.8333, 0.1135], ["Ga", 0.0, 0.0, 0.1135], ["Ga", 0.1667, 0.3333, 0.1135], ["Ga", 0.3333, 0.6667, 0.1135], ["Ga", 0.3333, 0.1667, 0.1135], ["Ga", 0.5, 0.5, 0.1135], ["Ga", 0.6667, 0.8333, 0.1135], ["Ga", 0.5, 0.0, 0.1135], ["Ga", 0.6667, 0.3333, 0.1135], ["Ga", 0.8333, 0.6667, 0.1135], ["Ga", 0.8333, 0.1667, 0.1135], ["N", 0.1667, 0.6667, 0.1275], ["N", 0.3333, 1.0, 0.1275], ["N", 0.1667, 0.1667, 0.1275], ["N", 0.3333, 0.5, 0.1275], ["N", 0.5, 0.8333, 0.1275], ["N", 0.5, 0.3333, 0.1275], ["N", 0.6667, 0.6667, 0.1275], ["N", 0.8333, 1.0, 0.1275], ["N", 0.6667, 0.1667, 0.1275], ["N", 0.8333, 0.5, 0.1275], ["N", 0.0, 0.8333, 0.1275], ["N", 1.0, 0.3333, 0.1275], ["Ga", 0.1667, 0.6667, 0.1703], ["Ga", 0.3333, 1.0, 0.1703], ["Ga", 0.1667, 0.1667, 0.1703], ["Ga", 0.3333, 0.5, 0.1703], ["Ga", 0.5, 0.8333, 0.1703], ["Ga", 0.5, 0.3333, 0.1703], ["Ga", 0.6667, 0.6667, 0.1703], ["Ga", 0.8333, 1.0, 0.1703], ["Ga", 0.6667, 0.1667, 0.1703], ["Ga", 0.8333, 0.5, 0.1703], ["Ga", 0.0, 0.8333, 0.1703], ["Ga", 1.0, 0.3333, 0.1703], ["N", 0.0, 0.5, 0.1842], ["N", 0.1667, 0.8333, 0.1842], ["N", 0.0, 0.0, 0.1842], ["N", 0.1667, 0.3333, 0.1842], ["N", 0.3333, 0.6667, 0.1842], ["N", 0.3333, 0.1667, 0.1842], ["N", 0.5, 0.5, 0.1842], ["N", 0.6667, 0.8333, 0.1842], ["N", 0.5, 0.0, 0.1842], ["N", 0.6667, 0.3333, 0.1842], ["N", 0.8333, 0.6667, 0.1842], ["N", 0.8333, 0.1667, 0.1842], ["Ga", 0.0, 0.5, 0.227], ["Ga", 0.1667, 0.8333, 0.227], ["Ga", 0.0, 0.0, 0.227], ["Ga", 0.1667, 0.3333, 0.227], ["Ga", 0.3333, 0.6667, 0.227], ["Ga", 0.3333, 0.1667, 0.227], ["Ga", 0.5, 0.5, 0.227], ["Ga", 0.6667, 0.8333, 0.227], ["Ga", 0.5, 0.0, 0.227], ["Ga", 0.6667, 0.3333, 0.227], ["Ga", 0.8333, 0.6667, 0.227], ["Ga", 0.8333, 0.1667, 0.227], ["N", 0.1667, 0.6667, 0.241], ["N", 0.3333, 1.0, 0.241], ["N", 0.1667, 0.1667, 0.241], ["N", 0.3333, 0.5, 0.241], ["N", 0.5, 0.8333, 0.241], ["N", 0.5, 0.3333, 0.241], ["N", 0.6667, 0.6667, 0.241], ["N", 0.8333, 1.0, 0.241], ["N", 0.6667, 0.1667, 0.241], ["N", 0.8333, 0.5, 0.241], ["N", 0.0, 0.8333, 0.241], ["N", 1.0, 0.3333, 0.241], ["H", 0.3333, 1.0, 0.2633], ["H", 0.1667, 0.1667, 0.2633], ["H", 0.3333, 0.5, 0.2633], ["H", 0.5, 0.8333, 0.2633], ["H", 0.6667, 0.6667, 0.2633], ["H", 0.6667, 0.1667, 0.2633], ["H", 0.8333, 0.5, 0.2633], ["H", 0.0, 0.8333, 0.2633], ["H", 1.0, 0.3333, 0.2633], ["Zr", 0.8615, 0.2642, 0.8094], ["Zr", 0.3252, 0.7256, 0.8134], ["O", 0.9351, 0.6381, 0.8899], ["O", 0.3243, 0.7917, 0.707], ["O", 0.4413, 0.3128, 0.7596], ["O", 0.3232, 0.1809, 0.9616], ["O", 0.2921, 0.0269, 0.9174], ["O", 0.7931, 0.0967, 0.762], ["O", 0.2417, 0.7477, 0.9144], ["O", 0.7242, 0.4537, 0.8573], ["O", 0.4952, 0.5114, 0.9606], ["Zr", 0.5305, 0.6638, 0.9359], ["O", 0.1781, 0.1171, 0.8277], ["Zr", 0.8505, 0.7717, 0.8091], ["O", 0.8356, 0.3363, 0.6928], ["O", 0.644, 0.3435, 0.96], ["Zr", 0.7527, 0.511, 0.9285], ["O", 0.8371, 0.1914, 0.6525], ["O", 0.7411, 0.6771, 0.7034], ["O", 0.1815, 0.8671, 0.8728], ["O", 0.3471, 0.4944, 0.7448], ["O", 0.9672, 0.13, 0.9156], ["Si", 0.676, 0.7418, 0.7264], ["O", 0.9668, 0.4573, 0.8271], ["O", 0.8395, 0.2078, 0.9615], ["Zr", 0.1955, 0.9474, 0.822], ["O", 0.5416, 0.3285, 0.9085], ["Si", 0.2978, 0.9018, 0.899], ["O", 0.0381, 0.8916, 0.7892], ["O", 0.9895, 0.8997, 0.9017], ["O", 0.142, 0.7332, 0.8145], ["Zr", 0.0133, 0.586, 0.784], ["Zr", 0.5493, 0.7321, 0.8601], ["O", 0.116, 0.8077, 0.654], ["O", 0.9627, 0.6284, 0.6953], ["Zr", 0.1314, 0.9169, 0.7493], ["O", 0.6538, 0.1181, 0.8079], ["O", 0.0694, 0.4192, 0.8909], ["Si", 0.2074, 0.6895, 0.9479], ["Zr", 0.6328, 0.9423, 0.7887], ["O", 0.436, 0.4554, 0.655], ["O", 0.347, 0.681, 0.9592], ["O", 0.6342, 0.6618, 0.7579], ["O", 0.4433, 0.1816, 0.8605], ["O", 0.7642, 0.8831, 0.7985], ["O", 0.2811, 0.2694, 0.8957], ["Si", 0.0094, 0.7983, 0.8787], ["O", 0.1246, 0.7306, 0.7514], ["O", 0.8373, 0.3835, 0.914], ["O", 0.1551, 0.3165, 0.6505], ["O", 0.6886, 0.6693, 0.8447], ["Zr", 0.2485, 0.272, 0.7416], ["O", 0.3023, 0.1801, 0.6537], ["Si", 0.2951, 0.3141, 0.665], ["O", 0.647, 0.0906, 0.6998], ["Zr", 0.7444, 0.253, 0.7348], ["Zr", 0.2526, 0.4581, 0.8759], ["O", 0.5563, 0.0409, 0.6518], ["O", 0.2061, 0.5812, 0.7811], ["O", 0.8002, 0.9079, 0.7304], ["Zr", 0.5145, 0.8654, 0.6804], ["O", 0.706, 0.6674, 0.9191], ["O", 0.6769, 0.8623, 0.8931], ["O", 0.8035, 0.6284, 0.6518], ["Zr", 0.0286, 0.3395, 0.683], ["O", 0.1829, 0.8045, 0.9636], ["O", 0.1462, 0.5133, 0.7076], ["O", 0.9877, 0.1891, 0.8103], ["O", 0.575, 0.4471, 0.8099], ["O", 0.6843, 0.8436, 0.9574], ["O", 0.9616, 0.9616, 0.652], ["O", 0.0373, 0.8959, 0.713], ["O", 0.3397, 0.7312, 0.653], ["O", 0.4406, 0.8109, 0.7728], ["O", 0.3761, 0.9408, 0.8266], ["O", 0.3254, 0.6471, 0.8546], ["Zr", 0.973, 0.3146, 0.9321], ["O", 0.978, 0.8263, 0.8452], ["Zr", 0.8289, 0.9092, 0.9216], ["O", 0.2399, 0.3057, 0.6985], ["O", 0.5525, 0.139, 0.7535], ["Si", 0.4304, 0.293, 0.8815], ["Si", 0.1523, 0.239, 0.8154], ["O", 0.5641, 0.8868, 0.8352], ["Zr", 0.549, 0.0754, 0.8498], ["O", 0.6324, 0.8303, 0.6548], ["Si", 0.8987, 0.0697, 0.74], ["Zr", 0.8881, 0.4328, 0.8695], ["Zr", 0.7659, 0.4914, 0.6883], ["Si", 0.6982, 0.1838, 0.6688], ["O", 0.144, 0.2982, 0.9553], ["O", 0.5065, 0.0329, 0.9608], ["O", 0.4789, 0.4384, 0.8629], ["Zr", 0.1517, 0.1345, 0.932], ["O", 0.4615, 0.631, 0.8119], ["O", 0.4331, 0.6044, 0.8979], ["O", 0.5385, 0.7533, 0.7157], ["O", 0.6694, 0.3121, 0.6555], ["O", 0.3071, 0.0412, 0.7817], ["O", 0.9365, 0.1931, 0.7161], ["Si", 0.6214, 0.4975, 0.8425], ["Zr", 0.3076, 0.6557, 0.7408], ["O", 0.2984, 0.1049, 0.7312], ["O", 0.0522, 0.1, 0.7511], ["Zr", 0.4779, 0.1676, 0.9405], ["O", 0.8828, 0.372, 0.7706], ["O", 0.7688, 0.2306, 0.8557], ["Zr", 0.1572, 0.6765, 0.6793], ["O", 0.0027, 0.9873, 0.9582], ["O", 0.048, 0.4971, 0.6529], ["O", 0.8518, 0.6138, 0.791], ["O", 0.6896, 0.3933, 0.7258], ["O", 0.0744, 0.5273, 0.9562], ["Si", 0.4172, 0.1539, 0.7578], ["O", 0.8543, 0.6259, 0.9607], ["Zr", 0.9407, 0.8107, 0.6765], ["O", 0.202, 0.3578, 0.8404], ["O", 0.2456, 0.3194, 0.7869], ["O", 0.457, 0.9647, 0.8878], ["Zr", 0.4748, 0.5083, 0.782]]}, "definitions": "The barrier for holes is the channel's valence edge less the insulator's, and that for electrons is the insulator's conduction edge less the channel's. By our own rule, the glass's valence edge passes over one filled level for every 20 anions, which in oxides usually puts it 0.2 to 0.7 eV under the highest, and with nitrogen can put it further. Its conduction edge passes over up to as many empty levels that are spread over fewer than ten atoms.", "run_times": ["r²SCAN and HSE06 on the channel's crystal (4 atoms): 11 s on 16 vCPUs (Intel Xeon).", "melt, quench and vibrations of the glass with PET-MAD, 6 runs (102 atoms): 1,764 to 1,959 s each on 4 vCPUs (AMD EPYC).", "r²SCAN relaxation of the glass in the DFT code, 6 runs (102 atoms): 129 to 312 s each on 16 vCPUs (AMD EPYC, Intel Xeon).", "levels of the glass in the DFT code, once with HSE06 and twice with dielectric-dependent PBE0, 6 runs (102 atoms): 191 to 314 s each on 16 vCPUs (AMD EPYC, Intel Xeon).", "melt and quench of the insulator on the channel with PET-MAD, 10 runs (288 atoms): 679 to 1,667 s each on 16 vCPUs (AMD EPYC, Intel Xeon).", "r²SCAN relaxation of the stack in the DFT code, 10 runs (378 atoms): 365 to 804 s each on 16 vCPUs (AMD EPYC, Intel Xeon)."]}